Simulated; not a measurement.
{"material": "amorphous Hf₆₂Sr₂₃Lu₁₅ oxide", "family": "amorphous high-κ oxides", "design": {"base": "Hf", "second": "Lu", "second_percent": 15, "third": "Sr", "third_percent": 23, "fourth": null, "fourth_percent": 0, "nitrogen": 0}, "nominal_atomic_percent": {"Hf": 23.01, "Lu": 5.57, "O": 62.89, "Sr": 8.53}, "method": "One cell of this glass, which learned potentials quenched from the melt and DFT then relaxed. One cell's values scatter about the glass's. Springs kept the hot anions from pairing. So fast a quench leaves more disorder than a real glass has, and the composition may really crystallise or unmix. VASP then calculated the cells in r²SCAN+rVV10 at one k-point, without spin. A cell counts as relaxed if no force is over 0.15 eV/Å. A learned potential proposes how the ions follow a strain or a field, and directions in which it slides are pinned. That can leave one cell's modulus a fifth too high. The moduli are Voigt's averages, an upper bound. Neighbours are counted within 1.32 times the cation's usual distance to its three nearest anions, and their means are over the cations. The mean bond length averages each kind of bond's median. The formation energy is from the elements' crystals and molecules, whose runs had their own cutoff and k-meshes, with no correction. The electrons' responses are plain r²SCAN's. The spectrum is of independent electrons on a finer mesh, with the empty bands raised by HSE06's shift. Tauc's line is fitted where α is 30,000 to 200,000 per cm, and no gap is given where it ends well below the cells' lowest transitions. The index is at 633 nm, from ε∞ in a finite field, with that spectrum's dispersion.", "check_against_measurements": {"summary": "Against measurements on dense films and bulk glasses of oxides and oxynitrides, this method's mean error, and its root-mean-square error in a change, were: density 1% low and 5% (45 cases); Young's modulus 18% low and 21% (29 cases); index 1% high and 3% (34 cases); dielectric constant κ 3% low and 37% (76 cases); Tauc gap 13% low and 23% (31 cases, and 1 with no value). Over amorphous materials of all sorts, they were 1% high and 2% for 50 bond lengths, and 1% high and 13% for 53 coordination numbers. No formation energy or thermal conductivity was compared.", "properties": {"density": {"bar": "met", "least_change_taken_as_resolved": "12%"}, "Young's modulus": {"bar": "missed, with an error in a change of 21% (23% among films), against a bar of 11% and 64% for predicting no change", "least_change_taken_as_resolved": "26%"}, "refractive index": {"bar": "missed, with an error in a change of 4.1% among films, against a bar of 3.5% and 19% for predicting no change", "least_change_taken_as_resolved": "7%"}, "dielectric constant κ": {"bar": "missed, with an error in a change of 37% (45% among films), against a bar of 15% and 90% for predicting no change", "least_change_taken_as_resolved": "57%"}, "Tauc gap": {"bar": "missed, with an error in a change of 23%, against a bar of 9% and 39% for predicting no change", "least_change_taken_as_resolved": "26%"}, "mean bond length": {"bar": "missed, with an error in a change of 2.7% among films, against a bar of 2% and 22% for predicting no change", "least_change_taken_as_resolved": "4%"}, "mean coordination number": {"bar": "missed, with an error in a change of 13% (15% among films), against a bar of 10% and 69% for predicting no change", "least_change_taken_as_resolved": "17%"}}}, "atoms_in_the_cell": {"Hf": 23, "Lu": 6, "O": 63, "Sr": 8}, "density_g_per_cm3": 8.296, "youngs_modulus_gpa": 136.103, "mean_coordination": 6.27, "mean_bond_length_angstrom": 2.24, "formation_energy_ev_per_atom": -3.681, "static_dielectric_constant": 17.22, "refractive_index": 2.001, "tauc_gap_ev": 5.508, "bulk_modulus_gpa": 115.918, "shear_modulus_gpa": 52.174, "electronic_dielectric_constant": 3.891, "hse06_gap_between_levels_at_gamma_ev": 5.362, "failures": [], "structure_from_the_learned_potential": {"cubic_cell_side_angstrom": 11.145, "positions_angstrom": {"Hf": [[10.189, 1.135, 2.737], [5.106, 6.186, 8.914], [10.357, 4.562, 7.831], [2.273, 10.94, 1.062], [9.138, 4.389, 4.593], [5.681, 0.578, 8.891], [1.985, 10.47, 8.479], [5.494, 4.803, 2.85], [0.7, 2.343, 0.116], [9.342, 8.446, 3.778], [4.218, 3.02, 0.361], [5.705, 8.01, 3.146], [9.552, 1.351, 8.509], [2.024, 8.069, 2.417], [10.354, 5.636, 1.362], [7.697, 7.297, 0.616], [2.134, 2.917, 3.122], [3.481, 5.561, 5.101], [4.425, 2.1, 5.696], [0.545, 2.156, 6.141], [0.428, 6.253, 4.654], [10.164, 8.678, 7.473], [1.881, 7.197, 7.923]], "Lu": [[7.089, 3.233, 7.356], [7.117, 2.207, 3.332], [7.26, 8.833, 8.894], [6.488, 11.083, 1.08], [4.259, 10.895, 3.567], [4.639, 9.434, 6.652]], "O": [[0.715, 1.459, 4.245], [7.55, 1.472, 8.677], [2.246, 10.073, 2.978], [8.65, 7.564, 7.78], [3.926, 7.737, 2.053], [3.199, 5.849, 7.044], [8.931, 3.543, 8.769], [5.98, 3.182, 1.703], [2.385, 3.159, 10.457], [0.356, 7.2, 6.503], [9.508, 10.399, 8.437], [5.947, 4.958, 7.647], [3.568, 4.252, 1.979], [11.103, 4.275, 0.071], [0.7, 8.82, 8.808], [9.3, 7.49, 1.949], [4.734, 9.063, 4.534], [0.299, 0.351, 1.329], [1.645, 0.274, 10.228], [4.563, 4.603, 10.247], [2.627, 1.846, 1.316], [10.986, 4.265, 5.859], [6.452, 10.397, 7.442], [9.639, 10.476, 3.38], [3.96, 10.566, 8.686], [9.459, 6.562, 4.802], [4.615, 3.956, 4.624], [8.374, 1.336, 1.658], [3.607, 1.764, 3.76], [6.607, 8.93, 1.518], [8.546, 4.606, 6.494], [0.931, 6.646, 1.447], [8.571, 5.459, 0.425], [5.472, 1.648, 10.7], [6.335, 10.291, 10.208], [5.62, 7.766, 7.684], [4.085, 0.165, 5.73], [9.731, 1.531, 6.523], [4.31, 10.764, 1.296], [10.191, 1.539, 10.394], [10.521, 5.013, 3.21], [4.947, 2.192, 7.729], [1.098, 0.381, 7.101], [2.513, 2.745, 6.157], [0.256, 2.885, 8.124], [0.247, 8.066, 3.674], [5.174, 6.365, 4.319], [7.399, 8.402, 4.272], [6.292, 0.27, 3.24], [6.544, 2.12, 5.51], [2.369, 7.083, 4.364], [1.865, 4.644, 4.221], [3.288, 7.094, 9.422], [7.313, 4.427, 3.771], [9.849, 9.368, 5.698], [9.167, 2.444, 3.998], [1.933, 9.028, 0.558], [0.349, 2.759, 2.087], [8.653, 8.487, 10.52], [6.284, 7.178, 10.188], [6.287, 6.351, 1.929], [2.55, 8.965, 7.038], [0.713, 5.681, 8.694]], "Sr": [[7.161, 6.612, 6.061], [2.181, 5.545, 10.964], [10.555, 9.841, 10.849], [1.066, 10.05, 5.055], [4.427, 8.744, 10.985], [7.962, 11.054, 5.568], [2.898, 3.633, 8.268], [8.059, 3.126, 11.024]]}}, "structure_relaxed_by_dft": {"cubic_cell_side_angstrom": 11.117, "positions_angstrom": {"Hf": [[10.168, 1.148, 2.719], [5.081, 6.159, 8.876], [10.319, 4.579, 7.825], [2.264, 10.917, 1.038], [9.12, 4.381, 4.586], [5.668, 0.575, 8.872], [1.964, 10.447, 8.46], [5.462, 4.798, 2.866], [0.703, 2.326, 0.089], [9.337, 8.421, 3.749], [4.213, 3.006, 0.381], [5.706, 7.998, 3.13], [9.535, 1.342, 8.476], [2.02, 8.057, 2.417], [10.33, 5.599, 1.351], [7.678, 7.246, 0.609], [2.112, 2.913, 3.116], [3.475, 5.56, 5.116], [4.395, 2.094, 5.691], [0.523, 2.185, 6.128], [0.434, 6.23, 4.637], [10.148, 8.639, 7.445], [1.873, 7.182, 7.944]], "Lu": [[7.083, 3.205, 7.321], [7.091, 2.206, 3.33], [7.257, 8.794, 8.857], [6.495, 11.063, 1.073], [4.239, 10.883, 3.537], [4.608, 9.418, 6.636]], "O": [[0.727, 1.478, 4.227], [7.531, 1.468, 8.677], [2.23, 10.065, 2.95], [8.645, 7.504, 7.738], [3.925, 7.716, 2.031], [3.212, 5.851, 7.065], [8.91, 3.526, 8.749], [5.95, 3.177, 1.712], [2.397, 3.152, 10.436], [0.364, 7.156, 6.498], [9.452, 10.353, 8.402], [5.924, 4.929, 7.606], [3.55, 4.262, 1.976], [11.095, 4.264, 0.048], [0.689, 8.799, 8.806], [9.297, 7.458, 1.931], [4.718, 9.044, 4.516], [0.306, 0.364, 1.312], [1.64, 0.32, 10.187], [4.566, 4.584, 10.222], [2.617, 1.843, 1.32], [10.962, 4.256, 5.853], [6.43, 10.386, 7.411], [9.641, 10.443, 3.343], [3.943, 10.538, 8.678], [9.448, 6.545, 4.776], [4.605, 3.955, 4.642], [8.356, 1.334, 1.643], [3.629, 1.796, 3.732], [6.6, 8.896, 1.488], [8.537, 4.607, 6.489], [0.927, 6.625, 1.474], [8.533, 5.404, 0.436], [5.488, 1.647, 10.686], [6.323, 10.249, 10.175], [5.606, 7.739, 7.652], [3.977, 0.166, 5.708], [9.68, 1.546, 6.487], [4.304, 10.754, 1.275], [10.161, 1.505, 10.36], [10.499, 4.978, 3.2], [4.922, 2.181, 7.721], [1.053, 0.405, 7.11], [2.495, 2.756, 6.147], [0.242, 2.886, 8.11], [0.265, 8.064, 3.677], [5.151, 6.366, 4.311], [7.393, 8.382, 4.261], [6.303, 0.232, 3.246], [6.507, 2.082, 5.491], [2.382, 7.068, 4.34], [1.862, 4.636, 4.228], [3.286, 7.087, 9.429], [7.276, 4.428, 3.801], [9.842, 9.339, 5.671], [9.147, 2.44, 3.983], [1.919, 9.004, 0.534], [0.334, 2.768, 2.063], [8.655, 8.429, 10.484], [6.271, 7.131, 10.157], [6.297, 6.331, 1.95], [2.515, 8.945, 7.025], [0.72, 5.672, 8.702]], "Sr": [[7.134, 6.576, 6.025], [2.214, 5.537, 10.987], [10.506, 9.824, 10.823], [1.085, 10.056, 5.048], [4.43, 8.725, 10.956], [7.924, 10.994, 5.526], [2.888, 3.631, 8.261], [7.981, 3.094, 10.967]]}}, "run_times": ["melt and quench on the learned potential PET-MAD-S 1.6 (with VASP's single points, to correct its pressure), 6 runs (97 to 102 atoms): 6,424 to 10,362 s each on 4 vCPUs (AMD EPYC).", "r²SCAN+rVV10 relaxation in VASP, 6 runs (97 to 102 atoms): 1,576 to 8,681 s each on 16 vCPUs (AMD EPYC).", "r²SCAN response to a field in VASP, 4 runs (97 to 102 atoms): 1,661 to 5,207 s each on 16 vCPUs (AMD EPYC, Intel Xeon).", "r²SCAN+rVV10 force constants in VASP, 4 runs (97 to 102 atoms): 1,204 to 2,211 s each on 16 vCPUs (AMD EPYC).", "r²SCAN+rVV10 elastic constants in VASP, 6 runs (97 to 102 atoms): 1,762 to 3,094 s each on 16 vCPUs (AMD EPYC).", "HSE06 levels in VASP, 4 runs (97 to 102 atoms): 475 to 569 s each on 16 vCPUs (AMD EPYC).", "r²SCAN optical spectrum in VASP, 4 runs (97 to 102 atoms): 787 to 1,160 s each on 16 vCPUs (AMD EPYC)."]}